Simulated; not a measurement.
{"formula": "K3HgI3", "space_group": "R-3", "property": "electric field gradients and quadrupole couplings", "method": {"name": "r²SCAN+rVV10", "program": "dft", "known_error": "These runs use's own PAW data, which differ from the ground state's."}, "notes": ["The gradients are for atoms at rest. Vzz is the tensor's principal value of largest size. A coupling is the size of eQVzz/h, for the isotope's tabulated quadrupole moment Q (Stone, IAEA, INDC(NDS)-0833, 2021).", "Spin–orbit coupling is left out, which can move the gradients at and beside Hg and I. In our tests it moved some heavy elements' by next to nothing, and Bi's in Bi₂Se₃ by over half.", "We haven't compared a gradient at Hg with measurement, so the known error doesn't cover it.", "The remaining notes are on the crystal's structure and ground state.", "The gap in r²SCAN+rVV10 is typically 20 to 30% too narrow, by our tests.", "With spin–orbit coupling a gap in r²SCAN+rVV10 is usually too narrow, so it needn't be nearer the real one than the gap without."], "values": {"sites": {"K": {"Vzz_1e21_V_per_m2": -0.44, "asymmetry": 0.5, "isotope": "39K", "quadrupole_coupling_size_MHz": 0.646, "highest_NQR_line_MHz": 0.336}, "Hg": {"Vzz_1e21_V_per_m2": 2.1, "asymmetry": 0.0, "Vzz_axis": "along c", "isotope": "201Hg", "quadrupole_coupling_size_MHz": 19.7, "highest_NQR_line_MHz": 9.83}, "I": {"Vzz_1e21_V_per_m2": -1.45, "asymmetry": 0.37, "isotope": "127I", "quadrupole_coupling_size_MHz": 24.2, "highest_NQR_line_MHz": 7.07}}}, "structure": {"cell": {"a": 10.382, "c": 20.922}, "sites": [["K", "18f", 0.0043, 0.3287, 0.2514], ["Hg", "6c", 0, 0, 0.3321], ["I", "18f", 0.0048, 0.3278, 0.0852]], "relaxed_in": "r²SCAN+rVV10", "starting_structure": "a calculated one from the Alexandria database"}, "ground_state": {"method": "r²SCAN+rVV10", "program": "dft", "energy_above_hull_meV_per_atom": 114, "magnetic_order": "none"}, "run_times": {"this_property": ["r²SCAN+rVV10 single point with electric field gradients (14 atoms, 4×4×4 k-mesh): 17 s on 4 vCPUs (Intel Xeon)."]}}